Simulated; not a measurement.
{"series": "Core levels after adsorption of fluorinating gases on bare monoclinic HfO₂(-111)", "what_changes": "the gas", "about": "These values are gathered from the members' own records, and the series may have further members that aren't given here. A pair of members is compared in the methods that have both. The methods disagree on it if two put it in opposite orders, each by more than any stated margin, and it's otherwise too close to tell if one is within that margin. Signs are counted likewise. A percentage is null where the mean size is within the margin. Agreement between methods doesn't show that they're right.", "quantities": [{"quantity": "shift of the named atom's line from the free molecule's, in eV", "methods_and_checks": ["Plane-wave PAW DFT in VASP 6.6.1, as the difference of total energies with and without a core hole, corrected on a surface for the hole's periodic images. Each functional takes the same structure, which r²SCAN+rVV10 in our DFT code relaxed, mostly from a learned potential's proposal. Each element's binding energies are tied to one measured line, so the functionals' agreement on their size shows little, and it's their changes between members that test them. The runs have a frozen core, and on our test molecules r²SCAN's 2p shifts of Al, Si, P and S were on average 6 to 7% larger than all-electron PySCF's, by up to 0.6 eV, and some metals' were off by as large a share or more. A small shift whose initial- and final-state parts nearly cancel can be off by a larger one. A member with unlike atoms of an element gives the sort that its note names. Unless the quantity names an element, that atom can be of another element from one member to the next, as the one that binds comes first. Outside metals each face has its own zero, its vacuum level, so a change of binding energy between faces includes that of their potentials, and spectra wouldn't show it as it stands. Members can differ in their site and coverage, and their own records have the known errors."], "members": [{"member": "NF3", "note": "1s of N in NF3, bonded to 3 F, and to Hf of the surface; counted from free NF3's N bonded to 3 F; its own record has a doubt; its sort is unchecked against measurements. Its energy was slow to settle, probably as electrons drifted into a level that the hole pulls down, so every functional's value may include some or all of that transfer.", "r²SCAN": -1.46, "PBEsol": -1.63}, {"member": "SF6", "note": "1s of F in SF6, bonded to S, and to Hf of the surface; counted from free SF6's F bonded to S; its own record has a doubt; its sort is unchecked against measurements. Its energy was slow to settle, probably as electrons drifted into a level that the hole pulls down, so every functional's value may include some or all of that transfer.", "HSE06": -0.68, "PBEsol": -0.83}, {"member": "XeF2", "note": "1s of F in XeF2, bonded to Xe, and to Hf of the surface; counted from free XeF2's F bonded to Xe; its own record has a doubt; its sort is unchecked against measurements. Its energy was slow to settle, probably as electrons drifted into a level that the hole pulls down, so every functional's value may include some or all of that transfer.", "HSE06": -0.27, "PBEsol": -0.55}]}, {"quantity": "F 1s binding energy from the clean face's vacuum level, in eV", "methods_and_checks": ["Plane-wave PAW DFT in VASP 6.6.1, as the difference of total energies with and without a core hole, corrected on a surface for the hole's periodic images. Each functional takes the same structure, which r²SCAN+rVV10 in our DFT code relaxed, mostly from a learned potential's proposal. Each element's binding energies are tied to one measured line, so the functionals' agreement on their size shows little, and it's their changes between members that test them. The runs have a frozen core, and on our test molecules r²SCAN's 2p shifts of Al, Si, P and S were on average 6 to 7% larger than all-electron PySCF's, by up to 0.6 eV, and some metals' were off by as large a share or more. A small shift whose initial- and final-state parts nearly cancel can be off by a larger one. A member with unlike atoms of an element gives the sort that its note names. Unless the quantity names an element, that atom can be of another element from one member to the next, as the one that binds comes first. Outside metals each face has its own zero, its vacuum level, so a change of binding energy between faces includes that of their potentials, and spectra wouldn't show it as it stands. Members can differ in their site and coverage, and their own records have the known errors."], "members": [{"member": "NF3", "note": "1s of F in NF3, bonded to N; its own record has a doubt; its sort is unchecked against measurements. Its energy was slow to settle, probably as electrons drifted into a level that the hole pulls down, so every functional's value may include some or all of that transfer.", "HSE06": 694.07, "PBEsol": 693.77}, {"member": "SF6", "note": "1s of F in SF6, bonded to S, and to Hf of the surface; its own record has a doubt; its sort is unchecked against measurements. Its energy was slow to settle, probably as electrons drifted into a level that the hole pulls down, so every functional's value may include some or all of that transfer.", "HSE06": 694.21, "PBEsol": 693.97}, {"member": "ClF3", "note": "1s of F in ClF3, bonded to Cl, and to Hf of the surface; the mean of 1 at 689.95 and 1 at 690.32 in r²SCAN; its own record has a doubt; its sort is unchecked against measurements. At least one line's energy was slow to settle, probably as electrons drifted into a level that the hole pulls down, so every functional's value may include some or all of that transfer.", "r²SCAN": 690.13, "HSE06": 690.19, "PBEsol": 690.17}, {"member": "XeF2", "note": "1s of F in XeF2, bonded to Xe, and to Hf of the surface; its own record has a doubt; its sort is unchecked against measurements. Its energy was slow to settle, probably as electrons drifted into a level that the hole pulls down, so every functional's value may include some or all of that transfer.", "HSE06": 690.95, "PBEsol": 690.91}]}, {"quantity": "shift from the substrate's own line, of a surface atom that the species has changed, in eV", "methods_and_checks": ["Plane-wave PAW DFT in VASP 6.6.1, as the difference of total energies with and without a core hole, corrected on a surface for the hole's periodic images. Each functional takes the same structure, which r²SCAN+rVV10 in our DFT code relaxed, mostly from a learned potential's proposal. Each element's binding energies are tied to one measured line, so the functionals' agreement on their size shows little, and it's their changes between members that test them. The runs have a frozen core, and on our test molecules r²SCAN's 2p shifts of Al, Si, P and S were on average 6 to 7% larger than all-electron PySCF's, by up to 0.6 eV, and some metals' were off by as large a share or more. A small shift whose initial- and final-state parts nearly cancel can be off by a larger one. A member with unlike atoms of an element gives the sort that its note names. Unless the quantity names an element, that atom can be of another element from one member to the next, as the one that binds comes first. Outside metals each face has its own zero, its vacuum level, so a change of binding energy between faces includes that of their potentials, and spectra wouldn't show it as it stands. Members can differ in their site and coverage, and their own records have the known errors."], "members": [{"member": "NF3", "note": "4f7/2 of surface Hf bonded to 6 O, and to N of the species; its sort is unchecked against measurements", "r²SCAN": 0.26, "HSE06": 0.3, "PBEsol": 0.24}, {"member": "SF6", "note": "4f7/2 of surface Hf bonded to 6 O, and to F of the species; its sort is unchecked against measurements", "r²SCAN": 0.28, "HSE06": 0.32, "PBEsol": 0.28}, {"member": "ClF3", "note": "4f7/2 of surface Hf bonded to 6 O, and to F of the species; the mean of 1 at -0.04 and 1 at 0.28 in r²SCAN; its sort is unchecked against measurements", "r²SCAN": 0.12, "HSE06": 0.15, "PBEsol": 0.11}, {"member": "XeF2", "note": "4f7/2 of surface Hf bonded to 6 O, and to F of the species; its sort is unchecked against measurements", "r²SCAN": 0.18, "HSE06": 0.2, "PBEsol": 0.17}], "agreement": {"margin": 0.1, "all methods": {"on_each_member's_sign": {"agree": 4, "disagree": 0}, "on_each_pair's_order": {"agree": 2, "disagree": 0, "too_close_to_tell": 4}}, "HSE06 against r²SCAN": {"on_each_member's_sign": {"agree": 4, "disagree": 0}, "on_each_pair's_order": {"agree": 2, "disagree": 0, "too_close_to_tell": 4}, "mean_difference": 0.0325, "mean_absolute_difference_as_percent_of_the_mean_size": 15.5, "mean_absolute_difference_in_changes_between_members_as_percent_of_their_mean_size": null}, "PBEsol against r²SCAN": {"on_each_member's_sign": {"agree": 4, "disagree": 0}, "on_each_pair's_order": {"agree": 2, "disagree": 0, "too_close_to_tell": 4}, "mean_difference": -0.01, "mean_absolute_difference_as_percent_of_the_mean_size": 4.8, "mean_absolute_difference_in_changes_between_members_as_percent_of_their_mean_size": null}}}]}